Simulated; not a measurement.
{"formula": "Ba2In3Ga4Al", "space_group": "P-4m2", "property": "plasma frequency and Fermi velocity", "method": {"name": "r²SCAN", "program": "The DFT code and BoltzTraP2 26.3.1", "known_error": "In our tests on 28 metals, its plasma frequencies missed the measured ones by 13% in the median and were mostly too high, most of all in the magnets Fe and FeSn, at 1.7 and 2.6 times the measured."}, "caution": "Some of these results are doubtful; see the notes after them.", "values": {"plasma_frequency_eV": null, "rms_fermi_velocity_1e5_m_per_s": null, "resistivity_times_mean_free_path_1e-16_ohm_m2": null}, "structure": {"cell": {"a": 4.74, "c": 11.305}, "sites": [["Ba", "2g", 0, 0.5, 0.2506], ["In", "1a", 0, 0, 0], ["In", "2g", 0, 0.5, 0.6305], ["Ga", "1c", 0.5, 0.5, 0.5], ["Ga", "1d", 0, 0, 0.5], ["Ga", "2g", 0, 0.5, 0.8719], ["Al", "1b", 0.5, 0.5, 0]], "relaxed_in": "r²SCAN", "starting_structure": "a calculated one from the Alexandria database"}, "ground_state": {"method": "r²SCAN", "program": "dft", "energy_above_hull_meV_per_atom": 37, "magnetic_order": "none"}, "notes_on_the_results": {"notes": ["The sums over the Fermi surface are at 300 K, without spin–orbit coupling. The plasma frequency is Drude's, unscreened. All electrons are taken to have one mean free path λ, which isn't calculated. Correlations that make electrons heavier are left out. The figures below failed a check, so they are only a guide, and aren't given as values.", "The plasma frequency is 4.28 eV in the ab plane and 2.44 along c, with a root mean square of 3.77. The root-mean-square velocity is 7.12 × 10⁵ m/s. On their own k-mesh, these sums have 0.27 states per eV and atom at the Fermi level.", "The resistivity times λ is 22.4 × 10⁻¹⁶ Ω m² in the ab plane and 51.5 along c, with a harmonic mean of 27.6.", "These figures aren't quite converged: between the two densest k-meshes that were used, the lowest, the middle and the highest plasma frequency differ by 0.03, 0.15 and 0.15 eV, and their root mean square by 3%.", "These figures fail our check of the slopes at some points, where the interpolated ones are about 8% too shallow."]}, "run_times": {"this_property": ["r²SCAN single point with band energies (10 atoms, 196 k-points, bands at 40 k-points): 23 s on 4 vCPUs (AMD EPYC).", "r²SCAN single point with band energies, 16 runs (10 atoms, 196 k-points): from 12 s (bands at 92 k-points) to 1.8 min (bands at 2,436 k-points) on 16 vCPUs (AMD EPYC), summing to 13 min.", "BoltzTraP2, band interpolation and Boltzmann transport, 5 runs (10 atoms): from 4 s (5 bands, 40 irreducible k-points) to 22 s (6 bands, 1,350 irreducible k-points) on 4 vCPUs (AMD EPYC), summing to 56 s.", "BoltzTraP2, band interpolation and Boltzmann transport, 2 runs (10 atoms, 6 bands): 63 s (3,570 irreducible k-points) and 8.8 min (9,744 irreducible k-points) on 32 vCPUs (AMD EPYC).", "Together these used 8.8 vCPU-hours."]}}